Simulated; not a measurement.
{"fragment": "Ru(PF3)5", "formula": "RuP5F15", "covered_by": "O*, 8 in the cell, or 5.0 a nm²", "face": "Ru(0001)", "about": "Part of a network of reactions for the thermal atomic layer deposition of Ru on itself. The slab was cut from the crystal at rev-vdW-DF2's lattice (a = 2.711, c = 4.276 Å), and is 6.4 Å thick, with its lowest 50% of atoms held. In rev-vdW-DF2's tests of this slab with Cl, CO and an adatom, a finer k-mesh than the energies' moved an energy of adsorption by up to 0.01 eV (0.5%), a wider cell (where the site was the same) by 0.01 eV (0.6%), and more held layers by 0.07 eV (3.3%), where the percentages are of those energies' mean size.", "method": "Plane-wave PAW DFT in our DFT code. rev-vdW-DF2 made the structures and vibrations, from starts that learned potentials proposed, and r²SCAN+rVV10, optB88-vdW and RPBE are single points on those structures. optB88-vdW is close kin to rev-vdW-DF2, so their agreement shows little. RPBE has no dispersion, so it binds large fragments too weakly, to the slab and to each other. A star marks what is adsorbed. Energies are electronic, with no zero-point energy unless they say so. PET-MAD ran with D3 dispersion. The slab is Ru100, with its lowest 50 atoms held, in a cell of 1.59 nm² by 27.5 Å, with a dipole correction. Its k-mesh is 2×2 shifted for structures and 3×3 shifted for energies, which are extrapolated from a Gaussian smearing of 0.2 eV. Each energy had a search for lower electronic states. rev-vdW-DF2's also tested for a magnet, and the other methods have spin only where it found one. In a bond or a structure the slab's atoms are marked (s) and the layer's (l), and z is from the slab's highest atom under the layer alone. Atoms count as bonded within 1.22 times the sum of their covalent radii plus 0.1 Å, and hollows of different stacking aren't told apart. Wavenumbers are with the slab held still, so by the reduced mass the stretch of a bond to one of its atoms is too low, by up to about half where that atom is much the lighter. The layer is held still too, so the stretch of a heavy atom's bond to one of its light atoms can be several times too low. The layer's copies are spectators, and whatever the equation names is added to them. Every structure has that same count, which stay whole on the slab but are arranged anew, and its energy is taken against the layer alone, as its own search arranged it, which needn't be the lowest way. What is added can squeeze the spectators into the rest of a small cell, which can cost more than on a wide face at this coverage. Only a metal atom that is added, bare or in a complex, may bond to spectators, and not if one of its ligands is their like. Any other bond to one counts as another species, and so as another step. Whether such a layer would form, or last at a process's temperature, isn't tested here.", "the_layer_alone_in_rev-vdW-DF2": {"copies_by_their_bonds": {"O to 3 Ru": 8}}, "known_errors": ["Against 9 binding energies of H, O and small molecules on Ru, Rh and Ir, derived from measurements, the mean absolute error was 0.33 eV (29% of the mean size) in rev-vdW-DF2, 0.49 (43%) in r²SCAN+rVV10, 0.33 (29%) in optB88-vdW and 0.29 (25%) in RPBE. In rev-vdW-DF2, all of them were too strong. RPBE's error is mostly that of NH₃ and two alkanes, which it binds too weakly or not at all. In rev-vdW-DF2, 7 differences between them of over 0.2 eV (0.61 on average) were 25% off, and 100% had the right sign. So rev-vdW-DF2 missed our pass mark (0.2 eV and 25%, with differences under 50% off and 85% right in sign). Trends between faces are barely tested. No measured case had a halogen, a precursor or a large ligand, or was on Mo or a compound.", "In all 26 whole reactions that were checked against tabulated enthalpies (of metal halides, carbonyls and RuO₄), all four methods put the way from the gaseous precursor to the film too far uphill, by a mean 1.6 to 1.9 eV a molecule (47% to 57% of the mean size). Their spread doesn't show this error, and how it's shared among the steps is unknown.", "That check is of clean faces. Among spectators only two values were checked, water's binding among O on Ru and CO's barrier to burning among O on Rh (with 0.44 of a layer, against the measured 0.5), and the mean absolute error was 0.18 eV (20% of the mean size) in rev-vdW-DF2, 0.33 (37%) in r²SCAN+rVV10, 0.18 (21%) in optB88-vdW and 0.27 (30%) in RPBE. These are too few for a pass.", "A lower arrangement may exist. A fragment that is no step's reactant has seldom had such a start.", "Of 161 random states and tops on covered faces, a search twice as long from another seed found one lower by over 0.1 eV for 29 (18%), by 1.12 eV at most, and only a higher one for 25. It found one for 1 of the 2 that had none.", "In 14 random cases with no spin in the narrower cells, VASP's r²SCAN+rVV10 gave the saddles' heights over their two ends within 0.008 eV of this program's on average (1.0% of their mean size), and 0.04 eV at worst."], "search": "The learned potential PET-MAD relaxed 56 starts, and then 32 changes to the lowest. The starts brought the free molecule down onto the layer or into a hole in it, or took its poses from the clean face, so a lower form may lie behind a barrier. Another learned potential relaxed the lowest again. DFT relaxed 5 of the proposed structures.", "reaction": "Ru(PF3)5(g) → Ru(PF3)5*", "its_energy_eV": {"covered": {"rev-vdW-DF2": -0.66, "r²SCAN+rVV10": -0.97, "optB88-vdW": -0.93, "RPBE": 0.43, "range": "1.40 eV, 187% of their mean size (0.31 eV without RPBE)", "signs": "differ, but only by RPBE's"}, "clean": {"rev-vdW-DF2": -0.51, "r²SCAN+rVV10": -0.79, "optB88-vdW": -0.74, "RPBE": 0.42}}, "rise_from_the_clean_face_eV": {"rev-vdW-DF2": -0.15, "r²SCAN+rVV10": -0.19, "optB88-vdW": -0.19, "RPBE": 0.01, "range": "0.20 eV, 148% of their mean size (0.04 eV without RPBE)", "signs": "too near zero to tell"}, "in_rev-vdW-DF2": {"bonded": "no bond to the slab", "bonded_on_the_clean_face": "no bond to the slab", "bonds_to_the_slab_Å": "none, and the nearest contact is 2.64 Å", "own_bonds_Å": {"Ru1–P3": 2.23, "F2–P3": 1.58, "P3–F4": 1.58, "P3–F5": 1.61, "Ru1–P7": 2.27, "F6–P7": 1.56, "P7–F8": 1.57, "P7–F9": 1.57, "Ru1–P11": 2.25, "F10–P11": 1.58, "P11–F12": 1.58, "P11–F13": 1.58, "Ru1–P15": 2.24, "F14–P15": 1.58, "P15–F16": 1.58, "P15–F17": 1.58, "Ru1–P19": 2.25, "F18–P19": 1.57, "P19–F20": 1.57, "P19–F21": 1.57}, "bader_charge_e": -0.04, "bader_charges_e": {"Ru1": -0.04, "F2": -0.79, "P3": 2.31, "F4": -0.8, "F5": -0.82, "F6": -0.79, "P7": 2.44, "F8": -0.78, "F9": -0.79, "F10": -0.79, "P11": 2.36, "F12": -0.81, "F13": -0.79, "F14": -0.79, "P15": 2.36, "F16": -0.79, "F17": -0.79, "F18": -0.78, "P19": 2.41, "F20": -0.78, "F21": -0.79}, "work_function_eV": {"the_layer_alone": 5.69, "with_it": 5.46}, "wavenumbers_cm-1": "2i 7 13 18 18 24 27 29 42 44 49 54 56 68 73 76 85 90 169 174 176 181 190 200 207 208 210 212 215 217 303 309 312 331 345 347 347 354 364 365 382 391 393 474 480 481 486 507 705 790 798 805 808 817 818 820 824 841 863 869 872 880 908", "to_the_nearest_spectators_Å": ["F10–O(l) 3.04", "F6–O(l) 3.11", "F12–O(l) 3.21"], "structure_Å": "Ru1 0.00 0.00 5.08; F2 -3.26 0.00 4.45; P3 -1.83 -0.30 3.84; F4 -2.17 -1.72 3.23; F5 -2.07 0.57 2.51; F6 0.90 -2.89 3.69; P7 0.43 -2.23 5.02; F8 -0.73 -3.21 5.39; F9 1.54 -2.79 5.98; F10 3.09 -0.82 4.16; P11 2.11 0.39 4.40; F12 2.41 1.20 3.07; F13 3.05 1.25 5.33; F14 -0.61 -1.42 8.01; P15 -0.32 -0.04 7.29; F16 -1.50 0.80 7.92; F17 0.82 0.47 8.27; F18 0.37 3.14 6.05; P19 -0.37 2.22 5.01; F20 -1.84 2.75 5.22; F21 -0.02 3.01 3.70; O(l) 3.43 -1.07 1.15; O(l) -0.75 -3.57 1.14; O(l) 3.22 3.64 1.14"}, "run_times": ["a search for a fragment's layers with the learned potential PET-MAD (137 atoms): 3,325 s on 16 vCPUs (AMD EPYC).", "anneals by molecular dynamics, and relaxations with a learned potential, and not DFT (108 atoms): 91 s on one shared H100.", "relaxations with a learned potential, and not DFT, 2 runs (108 to 129 atoms): 1 to 4 s each on one shared H100.", "rev-vdW-DF2 relaxation of a slab in our DFT code, 9 runs (108 to 129 atoms): 76 to 1,923 s each on 16 vCPUs (AMD EPYC, Intel Xeon).", "rev-vdW-DF2 single point on a slab in our DFT code, with a search for lower electronic states, 3 runs (108 atoms): 48 to 780 s each on 16 vCPUs (AMD EPYC).", "a search for a fragment's poses with the learned potential PET-MAD (121 atoms): 1,424 s on 16 vCPUs (AMD EPYC).", "a search for a fragment's poses among spectators with the learned potential PET-MAD (129 atoms): 579 s on 16 vCPUs (Intel Xeon).", "r²SCAN+rVV10 single point on a slab in our DFT code, with a search for lower electronic states, 2 runs (108 to 129 atoms): 284 to 1,811 s each on 16 vCPUs (AMD EPYC, Intel Xeon).", "optB88-vdW single point on a slab in our DFT code, with a search for lower electronic states, 2 runs (108 to 129 atoms): 93 to 534 s each on 16 vCPUs (AMD EPYC).", "RPBE single point on a slab in our DFT code, with a search for lower electronic states, 2 runs (108 to 129 atoms): 75 to 100 s each on 16 vCPUs (AMD EPYC).", "a run of our DFT code that needed more memory (129 atoms): 482 s on 16 vCPUs (Intel Xeon).", "rev-vdW-DF2 single point on a slab in our DFT code, with a search for lower electronic states (129 atoms): 536 s on 32 vCPUs (AMD EPYC).", "rev-vdW-DF2 force constants of an adsorbate by finite differences in our DFT code, 4 runs (129 atoms): 1,114 to 2,336 s each on 16 vCPUs (AMD EPYC, Intel Xeon)."]}